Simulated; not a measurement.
{"formula": "NbN", "space_group": "P6_3/mmc", "property": "band gap", "method": {"name": "HSE06, without phonons or spin–orbit coupling", "program": "dft", "known_error": "In our tests HSE06 closed several narrow gaps, of up to 0.3 eV, and an optical one of 0.75 eV. A zero can also be false where the real crystal has a lower symmetry."}, "notes": ["The calculation keeps the crystal's symmetry, so it could miss a gap that needs orbitals or charges to order, or atoms to pair.", "The remaining notes are on the crystal's structure and ground state.", "A crystal with this formula and space group has been made, but this one began from another, predicted structure, and needn't have the same arrangement of atoms."], "values": {"band_gap_eV": 0.0}, "measured": ["Measured on NbN (Fm-3m): band gap 0 eV (a metal, no gap).", "Measured on NbN (phase not stated): band gap 0 eV (a metal, no gap)."], "structure": {"cell": {"a": 2.964, "c": 11.308}, "sites": [["Nb", "4f", "1/3", "2/3", 0.1236], ["N", "2a", 0, 0, 0], ["N", "2b", 0, 0, 0.25]], "relaxed_in": "r²SCAN", "starting_structure": "a calculated one from the Open Quantum Materials Database"}, "ground_state": {"method": "r²SCAN", "program": "dft", "energy_above_hull_meV_per_atom": 0, "band_gap_eV": 0.0, "magnetic_order": "none"}, "notes_on_the_results": {"notes": ["The valence and conduction bands overlap, by at least 0.40 eV."]}, "run_times": {"this_property": ["HSE06 single point with band energies (8 atoms, 243 k-points, bands at 4 k-points): 15 s on 16 vCPUs (AMD EPYC).", "HSE06 single point (8 atoms, 243 k-points): 7 s on 16 vCPUs (AMD EPYC).", "Together these used 5.9 vCPU-minutes."]}}